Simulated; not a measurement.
{"guest": "S", "face": "Cu(100)", "about": "S in place of Cu, from the face inwards. That bears on whether it gathers at the face of a growing film of Cu, or is buried in it.", "method": "Plane-wave PAW DFT in VASP 6.6.1, with its usual datasets at 450 eV. rev-vdW-DF2 made the structures, from the proposals of the learned potential PET-MAD. RPBE, BEEF-vdW and r²SCAN+rVV10 are single points on those, with all lengths scaled to each one's own lattice. The face is an ideal one, in a small cell with no other defect, and energies are electronic unless they say otherwise. The slab is Cu63, 10.8 Å thick with its lowest 18 atoms held, in a cell of 0.59 nm² by 24.3 Å. Its k-mesh is 3×3 for structures and 7×7 for energies, which are extrapolated from a Gaussian smearing of 0.2 eV, and have a dipole correction. The slab's runs have no spin, and each state was tested for a magnet from one start in rev-vdW-DF2. Against rev-vdW-DF2's, lengths are +2.0% in RPBE, +1.6% in BEEF-vdW, -1.0% in r²SCAN+rVV10. The guest is counted from H2S less H2, in the gas, and the atom that it replaces from solid Cu.", "search": "One Cu atom was replaced in each of 4 of its planes. At each site, PET-MAD relaxed 32 starts up to 1.5 Å off the site, and DFT the lowest one or two that stayed within 2.4 Å of it and left the other atoms on theirs. Any structure in which whole planes of the film had slid was set aside, even if lower, since these values are for the unfaulted film. The guest may be lower between the atoms, on top of the face, or where a neighbour has filled the site, none of which is sought here, and nor is any barrier.", "known_errors": ["Our check against measurements, mostly quoted ones, had only lone atoms in pure metals, with no halogen and only two on a lattice site. It added the interstitials' zero-point energies. For the deepest H's energy against the enthalpy of solution in the bulk, in 14 cases (H), rev-vdW-DF2 was off by a mean 0.11 eV (24% of their mean size), and by 21% in the changes between them, which met our mark. The first figure is 42% in RPBE, 52% in BEEF-vdW and 23% in r²SCAN+rVV10. For the face's state against the deepest, beside the enthalpy of segregation, in 15 cases (C, S, Si and H), rev-vdW-DF2 was off by a mean 0.29 eV (23% of their mean size), and by 56% in the changes between them, which missed our mark. The first figure is 25% in RPBE, 25% in BEEF-vdW and 30% in r²SCAN+rVV10. Those on a lattice site were off by 0.70 eV (50%) and 0.75 eV (79%), against measurements that we had marked beforehand as weak.", "In random samples, the differences between a case's states and tops moved by a mean 0.01 eV (1% of their mean size) and at most 0.10 eV, in 174 cases, with two more k-points each way in rev-vdW-DF2. Lone atoms' formation energies then moved by a mean 0.01 eV (1% of their mean size) and at most 0.14 eV, in 171 cases. The Bader charges' grid wasn't tested.", "Our DFT code, a second code with its own datasets, differed on the energies between states and tops by a mean 0.02 eV (1% of their mean size) and at most 0.14 eV, in 122 cases, and in r²SCAN+rVV10 by a mean 0.02 eV (1% of their mean size) and at most 0.15 eV, in 122 cases. It didn't repeat the formation energies.", "On lattice sites, a larger slab moved those differences in rev-vdW-DF2 by a mean 0.11 eV (13% of their mean size) and at most 0.53 eV, in 18 cases, and the formation energies by a mean 0.09 eV (5% of their mean size) and at most 0.59 eV, in 20 cases.", "Between the atoms, a larger slab moved those differences in rev-vdW-DF2 by a mean 0.08 eV (4% of their mean size) and at most 0.37 eV, in 9 cases, and the formation energies by a mean 0.05 eV (4% of their mean size) and at most 0.20 eV, in 9 cases.", "With three times the starts, on the same potential, 1 of 119 states and 1 of 15 tops were new or over 0.05 eV lower."], "sites": [{"site_under_the_outermost_atoms_Å": 0.0, "the_guest_lies": "beside or over the vacancy, rather than in it", "formation_energy_eV": {"rev-vdW-DF2": -1.1, "RPBE": -0.7, "BEEF-vdW": -0.94, "r²SCAN+rVV10": -1.21, "range": "0.51 eV, 52% of their mean size", "signs": "agree"}, "energy_over_that_at_5.4_Å_eV": {"rev-vdW-DF2": -1.58, "RPBE": -1.76, "BEEF-vdW": -1.63, "r²SCAN+rVV10": -1.87, "range": "0.29 eV, 17% of their mean size", "signs": "agree"}, "in_rev-vdW-DF2": {"move_off_the_site_Å": 2.34, "height_over_the_clean_face's_outermost_atoms_Å": 1.35, "nearest_neighbours_Å": {"Cu": [2.21, 2.22, 2.22]}, "bader_charge_e": -0.57, "largest_move_of_a_film_atom_Å": 0.15, "it_and_its_neighbours_Å": "S 0.00 0.00 1.35; Cu -1.28 1.29 0.09; Cu -1.17 -1.38 0.07; Cu 1.39 1.16 0.07"}}, {"site_under_the_outermost_atoms_Å": 1.8, "the_guest_lies": "in the site", "formation_energy_eV": {"rev-vdW-DF2": 0.63, "RPBE": 1.11, "BEEF-vdW": 0.81, "r²SCAN+rVV10": 0.78, "range": "0.48 eV, 58% of their mean size", "signs": "agree"}, "energy_over_that_at_5.4_Å_eV": {"rev-vdW-DF2": 0.14, "RPBE": 0.05, "BEEF-vdW": 0.12, "r²SCAN+rVV10": 0.12, "range": "0.09 eV, 84% of their mean size", "signs": "agree"}, "in_rev-vdW-DF2": {"move_off_the_site_Å": 0.74, "height_over_the_clean_face's_outermost_atoms_Å": -1.01, "nearest_neighbours_Å": {"Cu": [2.27, 2.27, 2.27, 2.27, 2.65, 2.65, 2.66, 2.66]}, "bader_charge_e": -0.61, "largest_move_of_a_film_atom_Å": 0.21, "it_and_its_neighbours_Å": "S 0.00 0.00 -1.01; Cu -1.39 -1.39 0.12; Cu 1.39 -1.39 0.12; Cu -1.39 1.39 0.12; Cu 1.39 1.39 0.12; Cu 0.00 -2.55 -1.73; Cu -2.55 0.00 -1.73; Cu 2.56 0.00 -1.73; Cu 0.00 2.56 -1.73"}}, {"site_under_the_outermost_atoms_Å": 3.6, "the_guest_lies": "in the site", "formation_energy_eV": {"rev-vdW-DF2": 0.57, "RPBE": 1.14, "BEEF-vdW": 0.77, "r²SCAN+rVV10": 0.79, "range": "0.57 eV, 70% of their mean size", "signs": "agree"}, "energy_over_that_at_5.4_Å_eV": {"rev-vdW-DF2": 0.09, "RPBE": 0.08, "BEEF-vdW": 0.07, "r²SCAN+rVV10": 0.13, "range": "0.06 eV, of values near zero", "signs": "agree"}, "in_rev-vdW-DF2": {"move_off_the_site_Å": 0.11, "height_over_the_clean_face's_outermost_atoms_Å": -3.67, "nearest_neighbours_Å": {"Cu": [2.49, 2.49, 2.49, 2.5, 2.58, 2.58, 2.58, 2.58, 2.7, 2.7, 2.7, 2.7]}, "bader_charge_e": -0.62, "largest_move_of_a_film_atom_Å": 0.08, "it_and_its_neighbours_Å": "S 0.00 0.00 -3.67; Cu 1.29 1.30 -5.36; Cu 1.29 -1.30 -5.36; Cu -1.30 1.30 -5.36; Cu -1.30 -1.30 -5.36; Cu 0.00 -2.58 -3.51; Cu 2.58 0.00 -3.51; Cu -2.58 0.00 -3.51; Cu 0.00 2.58 -3.51; Cu 1.29 -1.29 -1.68; Cu 1.29 1.29 -1.68; Cu -1.29 1.29 -1.68; Cu -1.29 -1.29 -1.68"}}, {"site_under_the_outermost_atoms_Å": 5.4, "the_guest_lies": "in the site", "formation_energy_eV": {"rev-vdW-DF2": 0.48, "RPBE": 1.06, "BEEF-vdW": 0.69, "r²SCAN+rVV10": 0.66, "range": "0.58 eV, 80% of their mean size", "signs": "agree"}, "in_rev-vdW-DF2": {"move_off_the_site_Å": 0.07, "height_over_the_clean_face's_outermost_atoms_Å": -5.29, "nearest_neighbours_Å": {"Cu": [2.55, 2.56, 2.56, 2.56, 2.56, 2.57, 2.59, 2.59, 2.61, 2.61, 2.62, 2.63]}, "bader_charge_e": -0.63, "largest_move_of_a_film_atom_Å": 0.09, "it_and_its_neighbours_Å": "S 0.00 0.00 -5.29; Cu -1.28 -1.28 -3.49; Cu 1.30 -1.28 -3.50; Cu 0.01 -2.56 -5.33; Cu -1.28 1.31 -3.50; Cu -2.56 0.01 -5.33; Cu 1.30 1.31 -3.50; Cu 2.59 0.01 -5.33; Cu 0.01 2.59 -5.33; Cu -1.28 -1.28 -7.17; Cu 1.30 -1.28 -7.16; Cu -1.28 1.31 -7.16; Cu 1.30 1.31 -7.16"}}], "doubts": ["Some of these results are doubtful; see the notes after them."], "notes_on_the_results": {"doubts": ["The state at 1.8 Å isn't the lowest that was found. A structure with the guest over 2.4 Å from the site lies 1.66 eV lower, in rev-vdW-DF2 on the structures' mesh, and such structures weren't sought for themselves."]}, "run_times": ["rev-vdW-DF2 single points on a crystal at several volumes in VASP (1 atoms): 406 s on 16 vCPUs (AMD EPYC).", "RPBE single points on a crystal at several volumes in VASP (1 atoms): 24 s on 16 vCPUs (AMD EPYC).", "BEEF-vdW single points on a crystal at several volumes in VASP (1 atoms): 333 s on 16 vCPUs (AMD EPYC).", "r²SCAN+rVV10 single points on a crystal at several volumes in VASP (1 atoms): 81 s on 16 vCPUs (AMD EPYC).", "a search with the learned potential PET-MAD, 5 runs (63 atoms): 54 to 94 s each on 16 vCPUs (AMD EPYC).", "rev-vdW-DF2 relaxation of a slab in VASP, with the learned potential PET-MAD choosing the steps, 8 runs (63 atoms): 620 to 1,192 s each on 16 vCPUs (AMD EPYC, Intel Xeon).", "rev-vdW-DF2 single point on a slab in VASP, with Bader's charges by critic2, 5 runs (63 atoms): 1,264 to 1,972 s each on 16 vCPUs (AMD EPYC, Intel Xeon).", "RPBE, BEEF-vdW and r²SCAN+rVV10 single points on a slab in VASP, 5 runs (63 atoms): 5,183 to 8,697 s each on 16 vCPUs (AMD EPYC).", "rev-vdW-DF2 test for spin in VASP, 5 runs (63 atoms): 979 to 1,745 s each on 16 vCPUs (AMD EPYC, Intel Xeon).", "rev-vdW-DF2 relaxation of a molecule, and its single points in four functionals, in VASP, 2 runs (2 to 3 atoms): 132 to 206 s each on 16 vCPUs (AMD EPYC)."]}